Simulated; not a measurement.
{"formula": "AlF3", "space_group": "R-3c", "property": "a dopant's or impurity's charge states, levels and formation energy", "of": {"defect": "interstitial Na"}, "series": ["Guests between the atoms in AlF3 (R-3c)", "Na between the atoms in different crystals"], "results": {"r²SCAN": {"method": {"name": "r²SCAN supercell at one k-point, searched from several starting structures in PBEsol, corrected for its size, and set against HSE06's band edges, with the energies of the states that are stable or nearly so from a larger supercell of 152 atoms", "program": "VASP 6.6.1 for the supercells and the alignment of the band edges, and our DFT code for the host's permittivities, gap in HSE06 and competing phases, with our own scripts for the search, the relaxations and the size correction", "known_error": "As it's run here, against 10 measured levels of interstitials (all in Si or Ge), this method was 0.08 eV off on average, or 7% of the gap (18% at worst), where guessing mid-gap is 27% off. Any that it didn't find in the gap (2) count as at its edge. That passed our mark. The tests of the method as it's run here weren't blind: the calculation, and our rules for which values count, were refined after results on those cases had been seen, though nothing was fitted to them. Formation energies were checked only for 8 interstitial 3d metals in Si, and were 0.43 eV (16%) from measured ones on average, and mostly too low.", "formation_energies": "They are VASP's, all raised by 0.02 eV, which is our DFT code's difference from it on single points at a charge of +1, each with its own elements. That is because VASP's PAW files here are lighter."}, "values": {"host_band_gap_in_HSE06_eV": 10.52, "stable_charges": [1, 0], "further_charges_may_be_stable": true, "transition_levels": [{"charges": "+1/0", "above_valence_band_eV": null, "below_conduction_band_eV": null}], "formation_energy_with_fermi_level_at_valence_band_top_eV": {"+1": -6.37, "0": null}, "formation_energy_with_fermi_level_in_mid_gap_eV": -1.11, "growth_for_these_energies": {"favours_the_defect": "most", "chemical_potentials_from_elements_at_0_K_eV": {"Na": -1.04}, "in_equilibrium_with": ["elemental Al", "solid Na₅Al₃F₁₄ from the Materials Project"]}, "unpaired_electrons": {"+1": 0, "0": 1}}, "bader_charges": {"method": "Bader's partition of r²SCAN's density in our DFT code, on VASP's structures and spins, in units of e. They are usually much smaller than formal charges.", "by_the_cell's_charge": {"+1": {"guest": 0.9, "nearest_neighbours": [{"element": "F", "count": 9, "mean_charge": -0.89, "in_the_perfect_crystal": -0.89}]}}}, "second_code": {"method": "Our DFT code repeated the stable states in r²SCAN as single points on VASP's structures and spins, with its own PAW files and its own energies of the elements. It then searched each for a lower electronic state, with the spin free and the atoms held. The structures, the band edges, any change in a larger supercell and any hydrogen-like estimate are taken from the first calculation, so those aren't checked. For a localised carrier only the closed shell at its structure was repeated, since its energy is taken from that.", "formation_energy_from_the_elements_in_mid_gap": {"VASP_eV": -2.16, "dft_eV": -2.14, "difference_as_percent": 0.9}, "search_by_charge": {"+1": "It found no state more than 0.05 eV lower."}}}, "HSE06": {"method": {"name": "HSE06 supercell at one k-point, with the atoms relaxed from where r²SCAN left them after a search in PBEsol, and corrected for its size, with r²SCAN's changes of energy in a larger supercell of 152 atoms", "program": "Our DFT code, after the semilocal runs in VASP 6.6.1, with our own scripts for the search, the relaxations and the size correction", "known_error": "As it's run here, against 9 measured levels of interstitials (all in Si or Ge), this method was 0.13 eV off on average, or 12% of the gap (28% at worst), where guessing mid-gap is 26% off. Any that it didn't find in the gap (2) count as at its edge. That missed our pass mark, since it lacked over a fifth of the levels. It gave no value for 1 more. The tests of the method as it's run here weren't blind: the calculation, and our rules for which values count, were refined after results on those cases had been seen, though nothing was fitted to them."}, "values": {"host_band_gap_eV": 10.54, "stable_charges": [1, 0], "further_charges_may_be_stable": true, "transition_levels": [{"charges": "+1/0", "above_valence_band_eV": null, "below_conduction_band_eV": null}]}}, "DD-RSH-CAM": {"method": {"name": "DD-RSH-CAM supercell at one k-point, with the atoms relaxed from where r²SCAN left them after a search in PBEsol, and corrected for its size, with r²SCAN's changes of energy in a larger supercell of 152 atoms", "program": "Our DFT code, after the semilocal runs in VASP 6.6.1, with our own scripts for the search, the relaxations and the size correction", "known_error": "As it's run here, against 9 measured levels of interstitials (all in Si or Ge), this method was 0.23 eV off on average, or 20% of the gap (54% at worst), and mostly too high, where guessing mid-gap is 26% off. Any that it didn't find in the gap (2) count as at its edge. That missed our pass mark, since it lacked over a fifth of the levels. It gave no value for 1 more. The tests of the method as it's run here weren't blind: the calculation, and our rules for which values count, were refined after results on those cases had been seen, though nothing was fitted to them."}, "values": {"host_band_gap_eV": 15.53, "stable_charges": [1, 0], "further_charges_may_be_stable": true, "transition_levels": [{"charges": "+1/0", "above_valence_band_eV": 14.86, "below_conduction_band_eV": 0.67}], "capture_of_a_carrier": {"charge_before": 0, "captures": "hole", "zero_phonon_line_eV": 14.86, "relaxation_energy_eV": 3.9, "mean_phonon_energy_meV": 53, "huang_rhys_factor": 73.9, "classical_barrier_to_nonradiative_capture_eV": 7.71, "emission_peak_if_radiative_eV": 10.96, "emission_width_at_300_K_eV": 1.22}}}}, "agreement": "The functionals r²SCAN, HSE06 and DD-RSH-CAM agree that this defect can turn positive (a donor level), and that it is stable at a charge of +1 and 0. A level counts here however deep it is, and needn't dope the crystal. Further charges may be stable in each. No level has a value in two of them. Levels that aren't settled in r²SCAN and HSE06 are left out of this comparison, and may differ more. These results aren't independent: the hybrids start from r²SCAN's structures and spins, or from each other's, and try no other charge, and r²SCAN takes HSE06's band edges.", "formation_energy_from_the_elements_in_mid_gap": {"about": "The guest comes from its element at 0 K, and any atom that it replaces returns to its own, so no compound limits their chemical potentials. The Fermi level is in the middle of HSE06's gap, and each method has its own lowest charge there. The elements have r²SCAN's structures and magnetic orders in each method, but for weak moments and moves worth under 0.05 eV, and any change that r²SCAN found in a larger supercell is added in each. Unless it's noted otherwise, the r²SCAN and rev-vdW-DF2 values are VASP's, shifted by our DFT code's difference from it on single points in r²SCAN. The HSE06 value comes from the same code and supercells as its levels, with no dispersion forces. The rev-vdW-DF2 value comes from single points in VASP on r²SCAN's structures and spins, at each charge within 0.5 eV of the lowest in r²SCAN. HSE06's and rev-vdW-DF2's formation energies haven't been checked against measurements.", "r²SCAN": {"program": "VASP, shifted towards our DFT code", "charge": 1, "energy_eV": -2.14}, "HSE06": {"program": "our DFT code", "charge": 1, "energy_eV": -1.84, "by_charge_with_fermi_level_at_valence_band_top_eV": {"+1": -7.11}}, "rev-vdW-DF2": {"program": "VASP, shifted towards our DFT code", "charge": 1, "energy_eV": -1.9}, "agreement": {"on_the_sign": "they agree", "spread_eV": 0.3, "spread_as_percent_of_the_mean_size": 15}}, "explaining_quantities": {"about": "These are for the first supercell, and the charges that came out stable, except those whose energy is only an estimate. Each functional relaxes from the last one's structure, and stops once it's predicted to gain under 8 meV more (16 in r²SCAN, after its first step), so distances may be a few hundredths of an Å off its own minimum, or still the last one's. One k-point can split bonds that should be equal, by as much as 6% for a soft centre in a narrow gap, and so a splitting of that size doesn't show a real distortion. A guest's move off its site may be false too. Orbitals are Kohn–Sham ones at the supercell's one k-point, which misses the band edges, and count from that functional's own valence-band top with no correction for the cell's charge, so they aren't transition levels. The nearest atoms needn't all be bonded.", "host_band_edges_on_r²SCAN's_structure_with_the_mean_potentials_aligned": {"r²SCAN": {"valence_band_top_eV": 0.0, "conduction_band_bottom_eV": 9.08}, "HSE06": {"valence_band_top_eV": -1.18, "conduction_band_bottom_eV": 9.34}}, "host_static_permittivity_in_r²SCAN_principal_values": [4.7, 4.7, 5.0], "r²SCAN": {"moments_and_shares": "within VASP's atomic spheres", "by_charge": {"+1": {"no_atom_moved_in_this_functional": true, "nearest_atoms_Å": {"F": [2.11, 2.12, 2.12, 2.45, 2.45, 2.46, 2.48, 2.48, 2.49]}, "largest_move_of_a_host_atom_Å": 0.1, "the_cell's_moment_μB": 0, "highest_filled_orbital": {"eV": -0.2, "percent_on_the_guest": 0}, "lowest_empty_orbital": {"eV": 9.55, "percent_on_the_guest": 2}}, "0": {"is_settled": false, "nearest_atoms_Å": {"F": [2.14, 2.14, 2.15, 2.34, 2.34, 2.34]}, "largest_move_of_a_host_atom_Å": 0.39, "percent_of_the_trapped_carrier_on_the_guest": 3}}}, "HSE06": {"moments_and_shares": "Hirshfeld's and Voronoi's, in our DFT code", "by_charge": {"+1": {"nearest_atoms_Å": {"F": [2.13, 2.13, 2.13, 2.47, 2.47, 2.47, 2.49, 2.49, 2.49]}, "largest_move_of_a_host_atom_Å": 0.1, "the_cell's_moment_μB": 0, "highest_filled_orbital": {"eV": -0.21, "percent_on_the_guest": 0}, "lowest_empty_orbital": {"eV": 11.01, "percent_on_the_guest": 2}}}}, "DD-RSH-CAM": {"moments_and_shares": "Hirshfeld's and Voronoi's, in our DFT code", "by_charge": {"+1": {"nearest_atoms_Å": {"F": [2.19, 2.19, 2.19, 2.46, 2.46, 2.46, 2.48, 2.48, 2.48, 2.67, 2.67, 2.67]}, "largest_move_of_a_host_atom_Å": 0.07, "the_cell's_moment_μB": 0, "highest_filled_orbital": {"eV": -0.23, "percent_on_the_guest": 0}, "lowest_empty_orbital": {"eV": 16.02, "percent_on_the_guest": 2}}, "0": {"nearest_atoms_Å": {"F": [2.19, 2.19, 2.19, 2.31, 2.31, 2.31]}, "largest_move_of_a_host_atom_Å": 0.46, "the_cell's_moment_μB": 1, "moment_on_the_guest_μB": 0.04, "highest_filled_orbital": {"eV": 10.94, "percent_on_the_guest": 4}, "lowest_empty_orbital": {"eV": 15.91, "percent_on_the_guest": 3}}}}}, "structure": {"host": {"relaxed_in": "r²SCAN", "relaxed_by": "our DFT code", "cell": {"a": 4.884, "c": 12.484}, "sites": [["Al", "6b", 0, 0, 0], ["F", "18e", 0.4135, 0, 0.25]], "starting_structure": "a measured one from the Crystallography Open Database"}, "defect_in_r²SCAN": {"supercell_vectors_Å": [[-4.884, -8.459, 0.0], [-9.768, 0.0, 0.0], [-4.884, -2.82, -8.323]], "the_16_nearest_atoms_from_the_guest_by_charge_Å": {"+1": [["F", 1.06, 1.83, 0.02], ["F", -2.12, 0.0, 0.02], ["F", 1.05, -1.84, 0.02], ["F", 1.39, -0.36, -1.98], ["F", -1.01, -1.03, -1.98], ["F", -0.39, 1.39, -1.99], ["F", 1.39, 0.36, 2.03], ["F", -1.01, 1.03, 2.03], ["F", -0.39, -1.39, 2.03], ["F", 2.82, 0.0, 0.02], ["F", -1.41, 2.45, 0.02], ["F", -1.42, -2.45, 0.02], ["Al", 2.5, -1.45, -1.04], ["Al", 0.0, 2.9, -1.04], ["Al", -2.51, -1.45, -1.04], ["Al", 2.5, 1.45, 1.08]], "0, not settled": [["F", 1.03, 1.81, 0.47], ["F", 1.05, -1.81, 0.47], ["F", -2.09, -0.01, 0.47], ["F", -1.1, -1.4, -1.52], ["F", -0.71, 1.66, -1.49], ["F", 1.78, -0.24, -1.51], ["Al", 0.0, 0.0, -2.78], ["F", 1.4, 0.37, 2.51], ["F", -1.02, 1.03, 2.51], ["F", -0.38, -1.4, 2.51], ["F", -1.49, -2.5, 0.59], ["F", 2.92, -0.05, 0.6], ["F", -1.43, 2.56, 0.61], ["Al", -0.05, 2.95, -0.55], ["Al", -2.53, -1.5, -0.56], ["Al", 2.58, -1.44, -0.56]]}}}, "notes": {"on all the methods": ["Charges from +1 to −1 were calculated, in a supercell of 64 atoms whose images lie 9.8 Å apart. There, at one mean-value k-point, away from Γ, VASP relaxed 14 defect structures with PBEsol, and then, with r²SCAN, the best at each charge that the defect held. A relaxation stops, often at its first step in the second functional, once it is predicted to gain under 4 meV more in the first or 8 meV in the second (16 after its first step), and that gain is counted. One that runs out of steps may have up to 50 meV left. The size correction (after Kumagai and Oba) uses a static permittivity of 4.7 to 5.0 by axis. Of the structures in PBEsol, 4 began from random places, at a charge of +1. Where PBEsol left other forms near the best there, the lowest few were relaxed in r²SCAN too. That stage found no clearly lower state that is counted.", "Only its likeliest places and some random ones were calculated, so a lower one may have been missed.", "A guest that takes a host atom's site, and leaves that atom between the others, can count as this defect too, but the search often misses such forms. The values aren't compared with those of the two as separate defects, which may cost less.", "Only the nearest neighbours are listed, so longer bonds may be left out.", "Every value leaves out spin–orbit coupling, which in r²SCAN hardly changes the host's gap.", "The host was relaxed with its symmetry kept. On a coarser k-mesh that both codes took, VASP's gap with the supercell's PAW files differs from our DFT code's in HSE06 by −0.041 eV (−0.4%), and in DD-RSH-CAM by −0.172 eV (−1.1%). The conduction-band bottom is set by our DFT code's gap, so depths below it from VASP's cells would change by as much against VASP's own.", "DD-RSH-CAM's share of exact exchange comes from the electronic permittivity in r²SCAN, and wasn't made self-consistent. Fitted to the screening in the random-phase approximation on r²SCAN's bands, its inverse range is 1.55 Å⁻¹.", "The search can still miss a lower structure. In 91 settled defects of a random sample, twelve further random starting structures at each charge that they held lowered the least energy at some Fermi level by over 0.1 eV in 11, in r²SCAN's first supercell. The median of those falls was 0.4 eV (17% of the gap), and the largest 1.9 eV. Counting unstable charges too, 27 of 424 states fell by over 0.1 eV. This record's values include no such further random structures.", "To scale any error here, 0.1 eV is 0.95% of this crystal's gap in HSE06. The tests and other runs of ours that the methods' notes cite mostly used earlier builds of the programs."], "on r²SCAN": ["Aligned by the mean electrostatic potential, HSE06's valence-band top lies 1.18 eV below r²SCAN's, and its conduction-band bottom 0.26 eV above r²SCAN's, whose gap is 9.08 eV with the supercell's settings. Unless it is said below, a deep level stays put while those edges move, so its depth changes by that edge's shift.", "With r²SCAN, VASP also relaxed the states that are stable or nearly so in a larger supercell, of 152 atoms whose images lie 12.5 Å apart, and corrected them likewise. That changed their energies by −0.03 eV at +1 and −0.12 eV at 0 with the electron trapped. The results include those changes, while the structures and the relaxation that follows a capture are the first cell's. Any other charge takes the change of the nearest one that was repeated without a trapped carrier. Counting from the valence-band top, the first cell alone gave (+1/0) at 9.74 eV. Not all of that is settled.", "It isn't known whether the defect can turn negative.", "At a charge of +1, it has 9 F at 2.11 to 2.49 Å. At a charge of 0 the defect has the localised electron. 48% of its orbital is on one Al, with 30% in all on three F nearby. The Al's 6 bonds to F, of 1.78 to 1.83 Å, lengthen by between 0.03 and 0.38 Å.", "From its element at 0 K, whatever else that would form, it costs 1.04 eV less.", "The following capture's numbers are only for information, and aren't settled, since the energy of one of its two charges isn't. At a charge of 0 the defect can capture a hole from the valence-band top, which frees 9.64 eV. The atoms then move, by 4.6 amu^½ Å in mass-weighted distance, and give 3.35 eV to phonons, so the emission peaks at 6.30 eV. Of that relaxation, 0.58 eV is the correction for the cell's size, mostly for the ions' polarisation beyond it. The motion and its forces are only those within the cell. By the forces that set off that motion, the phonons' mean energy is 53 meV, and so the Huang–Rhys factor is 64. That makes the band 0.99 eV wide at half its height in the cold, and 1.13 eV at 300 K. The two states' parabolas cross 3.0 eV up, which is the classical barrier to capture without light. Any error in HSE06's gap passes into these energies.", "At a charge of 0 the electron is loosely trapped. In our tests such ones came out up to 1.1 eV deeper than in HSE06, so that charge's energy and levels aren't settled.", "These numbers aren't settled, and are only for information. With the Fermi level at the valence-band top, the formation energy came out at 3.28 eV at a charge of 0. A localised carrier's energy is from an orbital of the distorted cell without it, and moves with its band edge from r²SCAN to HSE06. Counted from the valence-band top, the runs put the level (+1/0) at 9.64 eV.", "F₂ is taken as no richer than at 1000 K and 1 bar, and all else is at 0 K. With the Fermi level less than 6.37 eV above the valence-band top its energy is below zero, so it would form until it had pushed the Fermi level back.", "HSE06 often makes so wide a gap too narrow, by a few tenths of an eV or, in the widest, by over 2 eV, so levels may lie further from one edge or both than is given, and one just inside the true gap may be missed. The edges' error also passes into the formation energies of charged states, and of those with a shallow or localised carrier.", "The chemical potentials rest on energies at 0 K in r²SCAN, by our DFT code, of the elements, the host and any competing phases, each relaxed within its symmetry and searched for lower magnetic states in small cells. Those phases were picked from lists of known and predicted crystals by earlier calculations and learned potentials' estimates, so one may have been missed. Unmeasured cells that seem to be only the host with a little of the guest weren't counted."], "on HSE06": ["Our DFT code then relaxed the perfect cell and two of the defect's structures in HSE06, on the same lattice. The perfect cell's atoms moved by up to 0.01 Å, which gained 0.02 eV, and the defect's structures were given the same moves beforehand. The valence-band top and the gap of 10.54 eV are HSE06's by our DFT code for the crystal's own cell, whose atoms were relaxed likewise, but on a k-mesh and with its symmetry kept. That widened the gap by 0.03 eV.", "At each structure's end our DFT code searched for a lower electronic state, with the net spin free. The atoms were held in that search, so it can miss a state that is lower only once they have moved. For the states that count it found none more than 0.03 eV lower.", "With r²SCAN, VASP also relaxed the states that are stable or nearly so in a larger supercell, of 152 atoms whose images lie 12.5 Å apart, and corrected them likewise. That changed their energies by −0.03 eV at +1 and −0.12 eV at 0. HSE06 wasn't run in that cell, and its energies at those charges are given the same changes. Any other charge takes the change of the nearest one that was repeated without a trapped carrier. Where its own electron is spread and not trapped, that state takes the change of the one without it.", "As the Fermi level rises through the gap, the defect's charge goes from +1 to 0. (+1/0) isn't settled: at a charge of 0, the study in r²SCAN, with self-interaction taken out, traps its electron, and the hybrid binds it less than that study does, and by under 0.6 eV if at all, starting from a structure from that study. It isn't known whether the defect can turn negative.", "Counting from the valence-band top, the study from r²SCAN's energies, in HSE06's gap of 10.52 eV on r²SCAN's structure, has (+1/0) at 9.64 eV. That study's energy at a charge of 0 isn't plain r²SCAN's, whose self-interaction tends to spread a carrier. The trapped electron's energy is taken from its orbital, as calculated in the same structure without that carrier. Not all of that study's levels are settled.", "At a charge of +1, it has 9 F at 2.13 to 2.49 Å.", "The defect's own relaxation in HSE06 gained 0.01 eV at +1. With self-interaction taken out, the study in r²SCAN traps an electron 0.87 eV from the conduction-band bottom, at a charge of 0. Methods can differ by half an eV or more on such a carrier, even on one structure.", "These further numbers aren't settled. A state at a charge of 0 isn't counted, since a carrier is bound less than in r²SCAN with its self-interaction taken out. If it is counted, then by HSE06's own states, at +1 and 0, (+1/0) lies 0.36 eV inside the conduction band.", "No starting structure put a second electron into the first one's distortion, so a state with two may lie lower than any here, which would deepen its level or add one.", "HSE06 often makes so wide a gap too narrow, by a few tenths of an eV or, in the widest, by over 2 eV, so levels may lie further from one edge or both than is given, and one just inside the true gap may be missed."], "on DD-RSH-CAM": ["Our DFT code then relaxed the perfect cell and two of the defect's structures in DD-RSH-CAM, on the same lattice. The perfect cell's atoms moved by up to 0.14 Å, which gained 0.98 eV, and the defect's structures were given the same moves beforehand. The valence-band top and the gap of 15.53 eV are DD-RSH-CAM's by our DFT code for the crystal's own cell, whose atoms were relaxed likewise, but on a k-mesh and with its symmetry kept. That widened the gap by 0.12 eV. DD-RSH-CAM's share of exact exchange falls from 100% at short range to 51% at long range, which is the inverse of the crystal's electronic permittivity, and is half way between at 0.3 Å.", "At each structure's end our DFT code searched for a lower electronic state, with the net spin free. The atoms were held in that search, so it can miss a state that is lower only once they have moved. For the states that count it found none more than 0.03 eV lower.", "With r²SCAN, VASP also relaxed the states that are stable or nearly so in a larger supercell, of 152 atoms whose images lie 12.5 Å apart, and corrected them likewise. That changed their energies by −0.03 eV at +1 and −0.12 eV at 0. DD-RSH-CAM wasn't run in that cell, and its energies at those charges are given the same changes. Any other charge takes the change of the nearest one that was repeated without a trapped carrier. Where its own electron is spread and not trapped, that state takes the change of the one without it.", "As the Fermi level rises through the gap, the defect's charge goes from +1 to 0. (+1/0) lies 14.86 eV above the valence-band top and 0.67 eV below the conduction-band bottom. No negative state was found to be stable in the gap (but no starting structure put a second electron into the first one's distortion).", "Counting from the valence-band top, the study from r²SCAN's energies, in HSE06's gap of 10.5 eV, has (+1/0) at 9.64 eV. That puts (+1/0) 0.87 eV below HSE06's conduction-band bottom. That study's energy at a charge of 0 isn't plain r²SCAN's, whose self-interaction tends to spread a carrier. The trapped electron's energy is taken from its orbital, as calculated in the same structure without that carrier. Not all of that study's levels are settled.", "At a charge of +1, it has 12 F at 2.19 to 2.67 Å. At a charge of 0, with one unpaired electron and 47% of the atoms' spin on one Al, it has 6 F at 2.19 to 2.31 Å.", "The defect's own relaxation in DD-RSH-CAM gained 0.06 eV at +1 and 0.17 eV at 0. With self-interaction taken out, the study in r²SCAN traps an electron 0.87 eV from the conduction-band bottom, at a charge of 0. Methods can differ by half an eV or more on such a carrier, even on one structure.", "At a charge of 0 the defect can capture a hole from the valence-band top, which frees 14.86 eV. The atoms then move, by 5.6 amu^½ Å in mass-weighted distance, and give 3.90 eV to phonons, so the emission peaks at 10.96 eV. Of that relaxation, 0.56 eV is the correction for the cell's size, mostly for the ions' polarisation beyond it. The motion and its forces are only those within the cell. By the forces that set off that motion, the phonons' mean energy is 53 meV, and so the Huang–Rhys factor is 74. That makes the band 1.07 eV wide at half its height in the cold, and 1.22 eV at 300 K. The two states' parabolas cross 7.7 eV up, which is the classical barrier to capture without light. Any error in DD-RSH-CAM's gap passes into these energies. Stiff modes rule the phonons' mean energy, so the Huang–Rhys factor is a lower bound. This hybrid's light, as it's calculated here, wasn't checked against measurement.", "In our tests on seven alkali halides, DD-RSH-CAM's gap was within 0.45 eV of the measured one in five, and 0.8 and 1.3 eV too wide in the two fluorides. So this gap may be too wide, and levels may lie nearer one edge or both than is given."]}, "run_times": ["HSE06 single point, with a search for lower states, in our DFT code (64 atoms): 109 s on 8 vCPUs (AMD EPYC).", "HSE06 relaxation, with a search for lower states, in our DFT code, 3 runs (64 to 65 atoms): 71 to 248 s each on 8 vCPUs (AMD EPYC, Intel Xeon).", "HSE06 band edges of the host in our DFT code (8 atoms): 6 s on 16 vCPUs (AMD EPYC).", "HSE06 relaxation of the host's own cell in our DFT code (8 atoms): 19 s on 8 vCPUs (AMD EPYC).", "HSE06 band edges of the host in our DFT code (8 atoms): 10 s on 8 vCPUs (AMD EPYC).", "DD-RSH-CAM single point, with a search for lower states, in our DFT code, 2 runs (64 to 65 atoms): 76 to 190 s each on 8 vCPUs (AMD EPYC).", "DD-RSH-CAM relaxation, with a search for lower states, in our DFT code, 3 runs (64 to 65 atoms): 182 to 364 s each on 8 vCPUs (AMD EPYC).", "DD-RSH-CAM band edges of the host in our DFT code (8 atoms): 11 s on 16 vCPUs (AMD EPYC).", "DD-RSH-CAM relaxation of the host's own cell in our DFT code (8 atoms): 32 s on 8 vCPUs (AMD EPYC).", "DD-RSH-CAM band edges of the host in our DFT code (8 atoms): 18 s on 8 vCPUs (AMD EPYC).", "HSE06 single point of a reference in our DFT code (1 atoms): 18 s on 8 vCPUs (AMD EPYC).", "r²SCAN single point, with a search for lower states, in our DFT code, 3 runs (64 to 65 atoms): 20 to 21 s each on 8 vCPUs (AMD EPYC).", "r²SCAN single point of a reference in our DFT code (1 atoms): 3 s on 8 vCPUs (AMD EPYC)."]}